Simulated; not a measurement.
{"formula": "Zr2SnC", "space_group": "P6_3/mmc", "property": "electron–phonon coupling and superconductivity", "method": {"name": "Harmonic phonons and their coupling to the electrons by linear response in r²SCAN, without spin–orbit coupling, and then the isotropic Eliashberg equations, with an assumed μ* of 0.13, the conventional value (arXiv:cond-mat/9604124), which we take at the phonons' root mean square energy", "program": "dft", "known_error": "In our tests on 39 superconductors it gave 0.3 to 5.5 times the measured transition temperature, and typically 1.3 times, on 20 its λ was typically 1.5 times the value inferred from experiment, and a few metals that hardly superconduct, or don't, got transitions of up to 12 K."}, "notes": ["The mesh of phonons stands for a supercell 14 Å wide. The electrons' smearing of 0.4 eV, with which the phonons were calculated, can hide a weak charge-density wave. For the sums over the Fermi surface, the phonons and their coupling were interpolated onto a much denser mesh.", "A transition temperature of zero means that none was found down to 0.1 K.", "Our own script gets the gap at 0 K, which is Δ and not 2Δ, from the isotropic transition by Mitrović's fit, the coherence length from that gap, and the penetration depth from λ and the plasma energy, as means over directions for a crystal without defects."], "caution": "Some of these results are doubtful; see the notes after them.", "values": {"electron_phonon_coupling_lambda": 0.35, "lambda_by_the_element_that_moves": {"Zr": 0.17, "Sn": 0.14, "C": 0.05}, "three_lowest_branches_share_of_lambda_percent": 25, "most_strongly_coupled_share_of_the_zone_that_gives_half_of_lambda_percent": 42, "superconducting_temperature_K": 0.13, "superconducting_temperature_at_other_mu_star_K": {"0.10": 0.38, "0.16": 0}, "superconducting_temperature_anisotropic_K": 0.21, "superconducting_temperature_by_mcmillans_formula_K": 0.15, "superconducting_temperature_by_allen_and_dynes_formula_K": 0.15, "superconducting_gap_meV": 0.019, "london_penetration_depth_nm": 47, "coherence_length_nm": 5500, "sommerfeld_coefficient_with_phonon_enhancement_mJ_per_K2_per_mol_of_formula_units": 4.6, "states_of_both_spins_at_fermi_level_per_eV_per_atom": 0.36, "plasma_energy_eV": 4.9, "root_mean_square_fermi_speed_1e6_m_per_s": 0.69, "coupling_weighted_logarithmic_mean_phonon_energy_meV": 20, "coupling_weighted_root_mean_square_phonon_energy_meV": 30, "lambda_times_mean_square_phonon_energy_meV2": 330, "phonon_energy_below_which_half_of_lambda_lies_meV": 21, "highest_phonon_energy_meV": 70}, "structure": {"cell": {"a": 3.375, "c": 14.659}, "sites": [["Zr", "4f", "1/3", "2/3", 0.5851], ["Sn", "2c", "1/3", "2/3", 0.25], ["C", "2a", 0, 0, 0]], "relaxed_in": "r²SCAN", "starting_structure": "a calculated one from the Materials Project"}, "ground_state": {"method": "r²SCAN", "program": "dft", "energy_above_hull_meV_per_atom": 0, "magnetic_order": "none"}, "notes_on_the_results": {"notes": ["The anisotropic transition temperature is from equations that let the gap vary over the Fermi surface, and follow the density of states away from the Fermi level. At a quarter of that temperature, the middle 90% of the states at the Fermi level have gaps of 0.013 to 0.046 meV, a spread of 120% of their mean. With a transition under 1 K, that spread is unsure, and isn't among the values.", "With an eighth of the points on the mesh for the Fermi surface, λ comes out within 1%, and the transition within 0.1 K. The full mesh's density of states is within 3% of the converged one. The phonons' own mesh wasn't refined. At q = (0, 0, 0.5) and q = (0.5, 0, 0.5) in the reciprocal axes of the cell that is given, where a distortion would double the primitive cell, the phonons are merely interpolated, so an instability there could be missed."]}, "run_times": {"this_property": ["r²SCAN single point, 2 runs (8 atoms): 5 s (98 k-points) and 10 s (900 k-points) on 4 vCPUs (Intel Xeon).", "r²SCAN relaxation (8 atoms, 363 k-points, 4 steps): 10 s on 4 vCPUs (Intel Xeon).", "r²SCAN DFPT electron–phonon coupling with its ground state, Boltzmann resistivity and Eliashberg equations (8 atoms, 128 k-points, 16-point q-mesh, 3,456-point fine k- and q-mesh): 8.5 min on 16 vCPUs (AMD EPYC).", "Together these used 2.3 vCPU-hours."]}}